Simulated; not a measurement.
{"formula": "SbOSe", "space_group": "C2", "property": "Mössbauer parameters", "of": {"nucleus": "121Sb"}, "method": {"name": "r²SCAN+rVV10", "program": "dft", "known_error": "In our tests its isomer shifts missed 16 measured ones by 0.5 mm/s on average, and its quadrupole couplings missed 83 measured ones of various elements, three of them Sb's, by 10% in the median."}, "notes": ["The parameters are for atoms at rest. Velocities are for the γ ray of 37.13 keV. The coupling is eQVzz, for the ground level's tabulated quadrupole moment Q of −543 mb (Stone, IAEA, INDC(NDS)-0833, 2021).", "The isomer shift is against InSb, from the density at the nucleus by a straight line that is fitted to the measured shifts of 16 sites. In our tests that line put InSb itself at +0.47 mm/s, and not at zero. How well it ranks similar crystals hasn't been tested.", "Spin–orbit coupling is left out, which can move the gradients at and beside Sb. In our tests it moved some heavy elements' by next to nothing, and Bi's in Bi₂Se₃ by over half."], "caution": "The crystal's structure or ground state is in some doubt; see the notes after the results.", "structure": {"cell": {"a": 14.984, "b": 3.969, "c": 4.316, "beta": 98.02}, "sites": [["Sb", "4c", 0.1641, 0, 0.3285], ["O", "4c", 0.2494, 0.8895, 0.7155], ["Se", "4c", 0.07, 0.417, 0.6622]], "relaxed_in": "r²SCAN+rVV10", "starting_structure": "a calculated one from the Alexandria database"}, "values": {"sites": {"Sb": {"isomer_shift_mm_per_s": -5.07, "quadrupole_coupling_mm_per_s": 13.22, "Vzz_1e21_V_per_m2": -30.1, "asymmetry": 0.15, "Vzz_axis": "at 38° to its shortest bond (to O)"}}}, "ground_state": {"method": "r²SCAN+rVV10", "program": "dft", "energy_above_hull_meV_per_atom": 116, "magnetic_order": "none"}, "notes_on_the_results": {"notes": ["By Löwdin's projections, Sb's valence shell holds 1.79 s and 2.07 p electrons, of which the p orbital along the axis of Vzz holds 0.83 electrons, and the two across it 0.62 each on average. These counts move charge from anions to cations, so they compare only between sites with like neighbours, and to about 0.03 electron. In our tests such counts followed large changes of a gradient, but not always those of about 10%. In a few test crystals an s electron was worth about −19 mm/s of shift, and a p electron +1.", "The remaining notes are on the crystal's structure and ground state.", "At its size, the gap in r²SCAN+rVV10 is typically 20 to 40% too narrow, by our tests, and can be under half the real one."]}, "run_times": {"this_property": ["r²SCAN+rVV10 single point with electric field gradients (6 atoms, 336 k-points): 21 s on 4 vCPUs (AMD EPYC).", "r²SCAN+rVV10 single point (6 atoms, 336 k-points): 23 s on 4 vCPUs (AMD EPYC).", "Together these used 2.9 vCPU-minutes."]}}